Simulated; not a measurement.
{"formula": "Nb2V4Co3N3", "space_group": "C2/c", "property": "orbital make-up of the electronic states", "method": {"name": "r²SCAN, with Löwdin's projections of the states", "program": "our DFT code", "known_error": "In our tests on 61 crystals, our DFT code and VASP agreed within 0.05 eV on a centre and 1 point on a share nine times in ten, but another choice of orbitals often changes a share by 10 to 60% of itself, and typically moves a centre by 0.1 eV, or by 0.3 for an early metal's d and 0.7 for a metal's p."}, "notes": ["Our DFT code projects the states on free atoms' orbitals, made orthogonal by Löwdin's method, and our own script averages over energy, so counts and shares are approximate.", "A shell's centre is the mean energy of the middle 80% of its filled states, over all its element's atoms, and its marks are the means around their 10% and 90% points. Its count includes its share of the bonds, so a formally empty shell has one too.", "What a shell has below the lowest energy that is counted, as in the 2s bands of N, O and F, is left out, so its count can be short.", "Energies are from the Fermi level, and states are counted down to −12 eV. A shell may have gaps between its marks, so its centre is a mean and needn't be a level. Weight in a distant band can pull a mark far out, and the centre too.", "Densities of states are of both spins, and are converged to about 5%, except beside narrow peaks and in dips. Those at the Fermi level are averaged over about 0.1 eV, so beside a steep edge they take in its tail.", "The rest of the states lies in shells that aren't named, such as most elements' outer s, or in no orbital, as between the atoms. Most metals' empty p shells aren't projected on, so their neighbours' counts and shares take in part of that weight.", "The remaining notes are on the crystal's structure and ground state.", "r²SCAN can give a metal moments that are too large, or that the real one lacks, and can choose the wrong order.", "r²SCAN puts the magnetic metals Cr, Fe and Co too low in energy beside many of their compounds, so this crystal's energy above the hull may be too high."], "structure": {"cell": {"a": 8.649, "b": 4.974, "c": 12.746, "beta": 103.24}, "sites": [["Nb", "8f", 0.0387, 0.0828, 0.8735], ["V", "8f", 0.1107, 0.4084, 0.0846], ["V", "8f", 0.2254, 0.4182, 0.4153], ["Co", "4e", 0, 0.4052, 0.25], ["Co", "8f", 0.2446, 0.3298, 0.749], ["N", "4c", 0.25, 0.25, 0], ["N", "8f", 0.0811, 0.2432, 0.5001]], "relaxed_in": "r²SCAN", "starting_structure": "a calculated one from the Open Quantum Materials Database"}, "values": {"filled_shells": {"Nb 4d": {"electrons_per_atom": 4.1, "centre_eV": -2.69, "lower_mark_eV": -6.5, "upper_mark_eV": -0.4}, "V 3d": {"electrons_per_atom": 3.7, "centre_eV": -2.84, "lower_mark_eV": -6.6, "upper_mark_eV": -0.4}, "Co 3d": {"electrons_per_atom": 7.7, "centre_eV": -2.67, "lower_mark_eV": -4.2, "upper_mark_eV": -0.8}, "N 2p": {"electrons_per_atom": 4.1, "centre_eV": -6.25, "lower_mark_eV": -7.6, "upper_mark_eV": -3.9}}, "states_at_the_fermi_level_per_eV_per_atom": 0.67, "mean_states_per_eV_per_atom_in_ranges_from_the_fermi_level": {"−1.5 to 0 eV": 0.7, "−0.3 to 0 eV": 0.69, "0 to 0.3 eV": 0.62, "0 to 1.5 eV": 0.93}, "shares_at_the_fermi_level_percent": {"V 3d": 45, "Co 3d": 26, "Nb 4d": 19, "N 2p": 4, "the rest": 6}, "states_at_the_fermi_level_per_eV_per_atom_of_its_element": {"Nb 4d": 0.75, "V 3d": 0.91, "Co 3d": 0.71, "N 2p": 0.094}}, "ground_state": {"method": "r²SCAN", "program": "our DFT code", "energy_above_hull_meV_per_atom": 78, "magnetic_order": "ferromagnetic"}, "notes_on_the_results": {"notes": ["Within 1.5 eV of the Fermi level the density of states, per eV and atom and averaged over about 0.1 eV, is highest (1.13) at the upper end of that range. Within 1.5 eV of the Fermi level it is lowest (0.51) at −1.20 eV."]}, "run_times": {"this_property": ["Our DFT code, r²SCAN single point with density of states (24 atoms, 9×9×9 k-mesh, 16×16×16 k-mesh for the density of states, spin-polarised): 31 min on 16 vCPUs (Intel Xeon)."]}}